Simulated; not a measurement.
{"formula": "CaAgTeF", "space_group": "P4/nmm", "property": "infrared spectrum", "method": {"name": "r²SCAN, from the harmonic vibrations at Γ and the Born charges", "program": "dft", "known_error": "In our tests of r²SCAN on 200 measured infrared and Raman lines of 41 crystals, half of the frequencies were within 1.6% and nine in ten within 7%, soft ones worst, but no intensity was compared with a measurement."}, "notes": ["By symmetry, the optical modes are 2A1g + 2B1g + 4Eg, seen in Raman spectra alone; and 3A2u + 3Eu, seen in infrared spectra alone.", "Only a few kinds of bond are examined in naming a mode's motion, so it may also stretch others.", "The lines are at their harmonic, transverse frequencies. Stability away from Γ wasn't calculated. Intensities are areas, averaged over directions and for a mole of the formula as it's written. A relative one has the largest as 100, and is null where symmetry forbids the line. Brackets give the direction of the field that is absorbed. Only the main shares of the kinetic energy are given.", "The values leave out spin–orbit coupling.", "The remaining notes are on the crystal's structure and ground state.", "r²SCAN puts Cu's and Ag's filled d levels too high, so such a compound's gap is typically 0.6 to 1.1 eV too narrow, and can close.", "With spin–orbit coupling a gap in r²SCAN is usually too narrow, so it needn't be nearer the real one than the gap without."], "caution": "Some of these results are doubtful; see the notes after them.", "values": {"infrared_active_lines": 6, "strongest_line_cm-1": 214, "its_intensity_km_per_mol": 533, "total_intensity_km_per_mol": 1380, "highest_polar_longitudinal_frequency_cm-1": 385, "lines": [{"frequency_cm-1": 51, "symmetry": "Eu (⊥ c)", "relative_intensity": 2, "raman_active": false, "kinetic_energy": "Ag 60%, Ca 17%"}, {"frequency_cm-1": 71, "symmetry": "Eg", "relative_intensity": null, "raman_active": true, "kinetic_energy": "Te 77%, Ag 20%"}, {"frequency_cm-1": 72, "symmetry": "B1g", "relative_intensity": null, "raman_active": true, "kinetic_energy": "Ag 100%"}, {"frequency_cm-1": 100, "symmetry": "Eu (⊥ c)", "relative_intensity": 27, "raman_active": false, "kinetic_energy": "Te 43%, Ca 36%, F 18%"}, {"frequency_cm-1": 108, "symmetry": "A2u (∥ c)", "relative_intensity": 5, "raman_active": false, "kinetic_energy": "Ca 59%, Ag 26%"}, {"frequency_cm-1": 115, "symmetry": "Eg", "relative_intensity": null, "raman_active": true, "kinetic_energy": "Ag 80%, Te 19%"}, {"frequency_cm-1": 128, "symmetry": "A1g", "relative_intensity": null, "raman_active": true, "kinetic_energy": "Te 97%"}, {"frequency_cm-1": 128, "symmetry": "A2u (∥ c)", "relative_intensity": 29, "raman_active": false, "kinetic_energy": "Te 50%, Ag 36%"}, {"frequency_cm-1": 163, "symmetry": "Eg", "relative_intensity": null, "raman_active": true, "kinetic_energy": "Ca 95%"}, {"frequency_cm-1": 213, "symmetry": "A1g", "relative_intensity": null, "raman_active": true, "kinetic_energy": "Ca 97%"}, {"frequency_cm-1": 214, "symmetry": "Eu (⊥ c)", "relative_intensity": 100, "raman_active": false, "kinetic_energy": "F 67%, Ca 33%", "motion": "stretches Ca–F"}, {"frequency_cm-1": 225, "symmetry": "B1g", "relative_intensity": null, "raman_active": true, "kinetic_energy": "F 100%", "motion": "stretches Ca–F"}, {"frequency_cm-1": 269, "symmetry": "Eg", "relative_intensity": null, "raman_active": true, "kinetic_energy": "F 99%", "motion": "stretches Ca–F"}, {"frequency_cm-1": 279, "symmetry": "A2u (∥ c)", "relative_intensity": 96, "raman_active": false, "kinetic_energy": "F 78%, Ca 15%", "motion": "stretches Ca–F"}]}, "structure": {"origin_choice": 2, "cell": {"a": 4.147, "c": 9.682}, "sites": [["Ag", "2a", 0.75, 0.25, 0], ["Ca", "2c", 0.25, 0.25, 0.375], ["Te", "2c", 0.25, 0.25, 0.79], ["F", "2b", 0.75, 0.25, 0.5]], "relaxed_in": "r²SCAN", "starting_structure": "a calculated one from the Alexandria database"}, "ground_state": {"method": "r²SCAN", "program": "dft", "energy_above_hull_meV_per_atom": 38, "magnetic_order": "none"}, "notes_on_the_results": {"notes": ["The second strongest line, at 279 cm⁻¹, is 96% as strong as the strongest, so a small error could make them change places.", "The Born charges, as means over directions and each element's atoms, are 0.92 for Ag, 3.00 for Ca, −2.05 for Te and −1.87 for F. A line's dipole needn't follow from the mean Born charges, since their principal values run from −2.33 to −1.50 for Te and from −2.69 to −1.46 for F."]}, "run_times": {"this_property": ["r²SCAN DFPT Γ-point phonons, permittivity and Born charges with their ground state (8 atoms, 100 k-points, further k-points of its own for the field's response): 35 s on 16 vCPUs (Intel Xeon)."]}}